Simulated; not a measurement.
{"formula": "Rb4SbBr", "space_group": "C2/c", "property": "orbital make-up of the electronic states", "method": {"name": "r²SCAN+rVV10, with Löwdin's projections of the states", "program": "our DFT code", "known_error": "In our tests on 61 crystals, our DFT code and VASP agreed within 0.05 eV on a centre and 1 point on a share nine times in ten, but another choice of orbitals often changes a share by 10 to 60% of itself, and typically moves a centre by 0.1 eV, or by 0.3 for an early metal's d and 0.7 for a metal's p."}, "notes": ["Our DFT code projects the states on free atoms' orbitals, made orthogonal by Löwdin's method, and our own script averages over energy, so counts and shares are approximate.", "A shell's centre is the mean energy of the middle 80% of its filled states, over all its element's atoms, and its marks are the means around their 10% and 90% points. Its count includes its share of the bonds, so a formally empty shell has one too.", "Energies are from the valence-band top, and states are counted down to −17 eV. A shell may have gaps between its marks, so its centre is a mean and needn't be a level. Weight in a distant band can pull a mark far out, and the centre too.", "The shares of the highest filled and the lowest empty state are means over any states that are degenerate with them. Those within 0.3 eV can differ, since a flatter band nearby can outweigh that state.", "These states are calculated without spin–orbit coupling, which would split Br 4p, Rb 4p and Sb 5p."], "caution": "Some of these results are doubtful; see the notes after them.", "values": {"filled_shells": {"Rb 4p": {"electrons_per_atom": 6.0, "centre_eV": -12.34, "lower_mark_eV": -12.5, "upper_mark_eV": -12.2}, "Sb 5s": {"electrons_per_atom": 1.8, "centre_eV": -7.25, "lower_mark_eV": -7.3, "upper_mark_eV": -7.2}, "Sb 5p": {"electrons_per_atom": 4.7, "centre_eV": -0.34, "lower_mark_eV": -0.7, "upper_mark_eV": -0.1}, "Br 4p": {"electrons_per_atom": 5.8, "centre_eV": -4.21, "lower_mark_eV": -4.3, "upper_mark_eV": -4.1}}, "shares_within_0.3_eV_of_the_valence_band_top_percent": {"Sb 5p": 87, "the rest": 12}, "shares_within_0.3_eV_of_the_conduction_band_bottom_percent": {"Sb 5p": 16, "Sb 5s": 10, "the rest": 74}, "shares_of_the_highest_filled_state_percent": {"Sb 5p": 94, "the rest": 6}, "shares_of_the_lowest_empty_state_percent": {"Sb 5s": 12, "Sb 5p": 2, "the rest": 86}}, "structure": {"cell": {"a": 11.222, "b": 17.503, "c": 8.272, "beta": 128.56}, "sites": [["Rb", "8f", 0.1538, 0.213, 0.1282], ["Rb", "8f", 0.2236, 0.4766, 0.24], ["Sb", "4e", 0, 0.6315, 0.25], ["Br", "4e", 0, 0.0777, 0.25]], "relaxed_in": "r²SCAN+rVV10", "starting_structure": "a calculated one from the Alexandria database"}, "ground_state": {"method": "r²SCAN+rVV10", "program": "our DFT code", "energy_above_hull_meV_per_atom": 66, "magnetic_order": "none"}, "notes_on_the_results": {"notes": ["The highest energy at which Rb 4p holds most of the states is −12.09 eV, and the next band begins 4.75 eV above that.", "The rest of the states lies in shells that aren't named, such as most elements' outer s, or in no orbital, as between the atoms. At the conduction-band bottom it is so large that the named shells are a poor description. Most metals' empty p shells aren't projected on, so their neighbours' counts and shares take in part of that weight.", "The remaining notes are on the crystal's structure and ground state.", "Started from a learned potential's guess instead, DFT relaxes the crystal into another form, with space group I4_1/amd and 49.64 Å³ per atom, which is 9 meV per atom lower.", "Another structure of this formula, one from Alexandria in space group Fddd, lies 9 meV per atom below the crystal.", "In r²SCAN+rVV10, a gap as narrow as this crystal's is often half the real one, or less."]}, "run_times": {"this_property": ["Our DFT code, r²SCAN+rVV10 single point with density of states (12 atoms, 4×4×4 k-mesh, 8×8×8 k-mesh for the density of states): 77 s on 16 vCPUs (Intel Xeon)."]}}